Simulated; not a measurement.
{"material": "amorphous SiO₂/largely crystalline HfO₂ with an oxide layer of 50% P and 50% Yb, at 3.6×10¹⁴ cations/cm²", "family": "thinner and thicker dipole layers between amorphous silica and largely crystalline hafnia", "design": {"dopant": "P", "codopant": "Yb", "share": 50, "cations": 4}, "added_cations_1e14_per_cm2": {"P": 1.81, "Yb": 1.81}, "method": "Learned potentials made this structure. NEP89 quenched the two films, and PET-MAD relaxed them, and then, with every mass set to 25 u, melted the middle of the stack at 5000 K, held it at 3200 K for 4.5 ps, cooled it to 1400 K in 9 ps and then to 100 K, and relaxed it. r²SCAN in VASP at 420 eV (PAW, Γ point, dipole correction) then relaxed it for up to 12 steps, towards 0.12 eV/Å. Atoms tagged 0 stayed where the potentials put them, and those tagged 2 moved as one body. A threshold shift is the vacuum step of a blank, which is the same stack with a layer of HfO₂, less this stack's. The learned potential is poor for open 4f shells, so it melted Lu in place of Yb, and only the DFT relaxation tells the two apart. There Yb is trivalent, with its 4f electrons held in the core, so their levels are left out of the gap. In trials with P alone, at eight cations a cell, no chain of bonds joined the silica to the hafnia in 3 of 16 cells. The shift of such a cell is that of two separate faces with the oxide between them, and not of a bonded gate stack. Our DFT code has no PAW file of Eu, Gd or Yb with 4f in the core, so VASP calculated these cells. The undoped ones are our DFT code's. The blank's layer has as many cations as this one. What HSE06 adds to the blank is taken from a blank with eight. No cell was tested for whether bonds still join the silica to the hafnia.", "check_against_measurements": "At this dose the method failed its check. With La, Al and Y, mean shifts from the blank were 0.165 V off, where predicting no shift gives 0.166, though the three came out in the measured order. From the stack with no layer, which wasn't the check's zero, they were 0.05 V off. The measured values were interpolated or scaled from other doses, and the other elements and quantities are unchecked at this one. No measured shift was compared for P. No measured shift was compared for Yb.", "limits": "There is no silicon channel, gate metal or fixed charge, and the layer was put at the interface by hand. The potentials have no explicit long-range electrostatics. PET-MAD's energies favour large dipoles more than r²SCAN's do, so it probably exaggerates differences between layers. The slab's free faces can set its gap. The melt's height is fixed by an assumed volume for each oxide, which the added thickness mostly repeats.", "note": "This is one small glass. Its step scatters from glass to glass by 0.6 to 1.2 V, depending on the layer, so only the mean of many is a prediction. A state's shares are of its weight inside VASP's PAW spheres, and another division would give other shares.", "zero_of_the_shifts": "The blank only adds HfO₂ to HfO₂, which should shift nothing, yet its vacuum step lies 0.21 ± 0.05 V from that of the stack with no layer, for an unknown cause. So the zero of these shifts is unsure by about that much, and those from the blank were mostly more negative than the measured ones. This layer's mean shift is negative from the blank and positive from the stack with no layer, so the calculation doesn't show which way it moves a threshold.", "threshold_shift_of_all_cells_V": {"mean": -0.205, "standard_error": 0.078, "cells": 126, "mean_from_the_stack_with_no_layer": 0.014}, "r2SCAN": {"vacuum_step_hafnia_less_silica_eV": -1.63, "slab_gap_eV": 4.341, "highest_filled_state_shares": {"Si": 0.0, "O": 0.92, "Hf": 0.08, "Yb": 0.0, "P": 0.0}, "lowest_empty_state_shares": {"Si": 0.0, "O": 0.14, "Hf": 0.85, "Yb": 0.0, "P": 0.0}, "threshold_shift_V": 0.19, "largest_force_left_eV_per_angstrom": 0.084, "dopants": {"P": {"effective_coordination_number": 3.93, "oxygen_bond_angstrom": 1.526, "share_of_its_oxygens_on_Si": 0.25, "share_of_its_oxygens_on_Hf": 0.62}, "Yb": {"effective_coordination_number": 4.92, "oxygen_bond_angstrom": 2.193, "share_of_its_oxygens_on_Si": 0.3, "share_of_its_oxygens_on_Hf": 0.7}}, "Si_O_Si_bridges": 43, "oxygens_on_one_Si": 10, "O_O_bonds": 0}, "structure_from_the_learned_potentials": {"cell_angstrom": [10.5, 10.5, 28.0], "elements": "Si Si Si O O Si O Si O O O O O Si O Si O Si O O O Si O O Si O O O O O Si Si Si O Si Si O Si O O O O Si O Si O O O O O Si Si O O O Si Si O O O Si O O Si O O O O O O O O O O Hf O Hf Hf Hf O O Hf O O O O O O Hf Hf O Hf Hf O O Hf Hf O O Hf Hf Hf O O O Hf O Hf O Hf Hf O O O O O Hf O O Hf O O O O O O O O O O Hf O O O O O Hf O O Hf O O O Hf O Yb O O P O O P O O Yb O", "tags": "011111111000010101011101111100100011001111100111110000000001000010010111211122221121122112212122121221212111221211121122111121211211222121222221111111111111", "positions_angstrom": [[6.223, 4.49, 6.388], [5.583, 4.387, 9.301], [9.057, 2.755, 11.088], [3.923, 2.715, 12.174], [10.014, 7.846, 13.357], [2.605, 5.442, 9.709], [1.215, 4.709, 9.223], [9.247, 8.063, 11.996], [2.996, 5.093, 11.248], [4.187, 0.811, 5.737], [7.568, 8.087, 5.839], [6.368, 3.982, 7.916], [7.666, 4.291, 5.64], [5.564, 5.34, 14.116], [9.73, 7.758, 7.32], [5.039, 1.925, 11.264], [4.166, 2.169, 7.932], [7.383, 0.086, 11.413], [9.373, 4.705, 7.574], [10.411, 2.51, 11.882], [3.423, 10.075, 13.97], [2.264, 9.382, 12.903], [4.89, 8.663, 6.192], [1.136, 0.038, 13.071], [6.113, 2.628, 15.492], [8.201, 4.001, 11.714], [8.282, 6.776, 11.588], [6.594, 9.622, 10.359], [3.679, 10.112, 8.031], [10.27, 10.38, 7.048], [6.924, 9.447, 8.792], [9.988, 9.17, 8.062], [6.169, 7.696, 6.648], [6.127, 0.39, 8.213], [7.414, 5.417, 11.509], [3.192, 4.141, 12.491], [9.416, 6.224, 5.291], [9.2, 7.764, 5.785], [9.405, 3.275, 9.622], [4.048, 4.991, 8.999], [6.494, 6.369, 16.93], [10.371, 8.111, 10.779], [1.364, 8.339, 10.135], [8.571, 9.499, 8.739], [10.389, 3.931, 8.587], [6.398, 5.375, 12.786], [8.314, 1.317, 10.908], [5.64, 3.073, 10.285], [2.236, 7.021, 9.691], [8.344, 9.476, 12.137], [9.216, 4.729, 5.944], [3.746, 9.859, 6.411], [6.428, 7.874, 8.272], [5.076, 3.48, 5.782], [2.205, 9.547, 5.87], [0.645, 10.102, 5.714], [0.906, 2.618, 6.045], [0.977, 9.071, 8.682], [0.717, 1.18, 5.243], [6.5, 5.441, 10.16], [3.995, 2.358, 6.311], [5.842, 6.102, 6.35], [2.51, 2.918, 5.919], [4.596, 0.791, 8.694], [4.266, 0.907, 10.262], [0.59, 2.769, 7.665], [10.373, 3.712, 5.368], [2.282, 9.113, 11.271], [10.183, 8.895, 5.019], [5.508, 6.87, 14.771], [6.138, 1.002, 12.055], [0.706, 5.609, 15.631], [9.575, 4.558, 21.158], [9.369, 3.76, 16.386], [9.134, 7.663, 18.935], [5.176, 1.878, 14.45], [0.826, 0.423, 21.451], [6.075, 8.331, 22.548], [2.571, 3.084, 22.551], [6.075, 9.805, 21.159], [8.018, 7.065, 15.026], [9.151, 1.978, 18.917], [6.074, 1.832, 20.966], [7.252, 8.365, 18.752], [5.484, 1.973, 16.861], [4.323, 1.788, 22.924], [0.825, 1.793, 22.924], [2.471, 1.152, 17.302], [5.847, 2.227, 18.946], [9.574, 3.086, 22.551], [2.576, 9.808, 21.165], [1.106, 10.043, 17.737], [6.072, 3.083, 22.55], [9.541, 6.598, 17.35], [0.825, 7.041, 22.924], [9.578, 8.336, 22.552], [5.717, 9.574, 18.013], [2.575, 1.835, 20.965], [4.691, 8.073, 18.587], [4.324, 0.421, 21.45], [4.322, 5.669, 21.444], [0.976, 1.965, 13.42], [6.078, 7.081, 20.962], [4.819, 0.428, 19.155], [7.82, 1.788, 22.922], [3.131, 8.293, 15.456], [7.923, 5.918, 19.406], [2.224, 2.5, 18.767], [7.826, 7.038, 22.917], [0.824, 5.674, 21.448], [6.122, 6.579, 18.887], [0.821, 4.235, 22.977], [7.617, 3.166, 18.651], [0.77, 0.829, 19.305], [4.108, 3.076, 19.064], [4.323, 4.229, 22.972], [0.193, 4.921, 17.557], [0.977, 6.042, 19.148], [9.581, 1.837, 20.967], [2.575, 8.333, 22.55], [2.115, 8.728, 18.65], [7.66, 0.627, 19.298], [9.508, 1.332, 16.946], [1.34, 8.963, 15.936], [7.823, 4.23, 22.973], [5.989, 4.245, 15.245], [9.577, 9.808, 21.164], [4.343, 5.721, 19.348], [0.231, 3.327, 18.853], [6.074, 4.555, 21.158], [2.803, 6.912, 18.696], [2.343, 2.268, 14.955], [4.326, 7.036, 22.917], [2.573, 7.085, 20.964], [9.585, 7.087, 20.965], [4.201, 9.72, 16.485], [7.823, 5.67, 21.446], [2.363, 7.913, 13.636], [2.572, 4.557, 21.162], [7.824, 0.419, 21.451], [4.327, 9.478, 22.975], [7.823, 9.48, 22.976], [0.827, 9.483, 22.981], [3.736, 0.974, 15.504], [2.091, 4.052, 17.362], [10.17, 7.45, 15.353], [4.011, 4.96, 13.723], [3.092, 6.657, 16.616], [6.742, 7.324, 15.758], [1.797, 3.916, 13.227], [9.927, 2.045, 14.611], [9.151, 2.366, 15.869], [9.845, 9.212, 17.972], [6.536, 8.772, 16.144], [2.432, 4.559, 15.367], [7.675, 2.195, 15.418]]}, "structure_after_r2SCAN": {"cell_angstrom": [10.5, 10.5, 28.0], "elements": "Si Si Si O O Si O Si O O O O O Si O Si O Si O O O Si O O Si O O O O O Si Si Si O Si Si O Si O O O O Si O Si O O O O O Si Si O O O Si Si O O O Si O O Si O O O O O O O O O O Hf O Hf Hf Hf O O Hf O O O O O O Hf Hf O Hf Hf O O Hf Hf O O Hf Hf Hf O O O Hf O Hf O Hf Hf O O O O O Hf O O Hf O O O O O O O O O O Hf O O O O O Hf O O Hf O O O Hf O Yb O O P O O P O O Yb O", "tags": "011111111000010101011101111100100011001111100111110000000001000010010111211122221121122112212122121221212111221211121122111121211211222121222221111111111111", "positions_angstrom": [[6.223, 4.49, 6.388], [5.527, 4.356, 9.291], [8.906, 2.732, 11.074], [3.853, 2.627, 12.18], [9.757, 7.722, 13.432], [2.556, 5.411, 9.745], [1.189, 4.726, 9.184], [9.114, 8.018, 12.014], [2.819, 4.944, 11.28], [4.187, 0.811, 5.737], [7.568, 8.087, 5.839], [6.368, 3.982, 7.916], [7.666, 4.291, 5.64], [5.332, 5.104, 14.081], [9.73, 7.758, 7.32], [4.987, 1.89, 11.269], [4.166, 2.169, 7.932], [7.318, 0.075, 11.39], [9.373, 4.705, 7.574], [10.095, 2.367, 12.064], [3.105, 9.824, 14.138], [2.026, 9.2, 12.983], [4.89, 8.663, 6.192], [0.902, -0.128, 13.11], [5.771, 2.309, 15.459], [8.042, 3.983, 11.674], [8.108, 6.763, 11.606], [6.547, 9.584, 10.349], [3.679, 10.112, 8.031], [10.27, 10.38, 7.048], [6.919, 9.446, 8.789], [9.988, 9.17, 8.062], [6.169, 7.696, 6.648], [6.127, 0.39, 8.213], [7.246, 5.399, 11.518], [2.989, 3.962, 12.511], [9.416, 6.224, 5.291], [9.2, 7.764, 5.785], [9.482, 3.287, 9.695], [3.993, 4.971, 9.032], [6.109, 6.022, 16.978], [10.286, 8.057, 10.82], [1.286, 8.3, 10.162], [8.571, 9.499, 8.739], [10.389, 3.931, 8.587], [6.166, 5.29, 12.754], [8.155, 1.318, 10.753], [5.568, 3.047, 10.28], [2.189, 6.992, 9.762], [8.299, 9.487, 12.122], [9.216, 4.729, 5.944], [3.746, 9.859, 6.411], [6.428, 7.874, 8.272], [5.076, 3.48, 5.782], [2.205, 9.547, 5.87], [0.645, 10.102, 5.714], [0.906, 2.618, 6.045], [0.977, 9.071, 8.682], [0.717, 1.18, 5.243], [6.392, 5.445, 10.141], [3.995, 2.358, 6.311], [5.842, 6.102, 6.35], [2.51, 2.918, 5.919], [4.596, 0.791, 8.694], [4.246, 0.864, 10.256], [0.59, 2.769, 7.665], [10.373, 3.712, 5.368], [2.171, 9.037, 11.347], [10.183, 8.895, 5.019], [5.193, 6.588, 14.83], [6.092, 0.986, 12.076], [0.292, 5.193, 15.644], [9.05, 4.138, 21.182], [8.908, 3.311, 16.473], [8.684, 7.171, 18.951], [4.815, 1.501, 14.484], [0.3, 0.003, 21.475], [5.549, 7.912, 22.572], [2.045, 2.665, 22.574], [5.549, 9.386, 21.183], [7.659, 6.792, 15.099], [8.662, 1.566, 18.962], [5.549, 1.413, 20.989], [6.812, 7.923, 18.851], [5.052, 1.833, 16.874], [3.797, 1.368, 22.947], [0.299, 1.374, 22.947], [1.974, 0.776, 17.361], [5.342, 1.843, 18.985], [9.049, 2.667, 22.574], [2.05, 9.388, 21.188], [0.618, 9.651, 17.785], [5.546, 2.664, 22.574], [9.091, 6.15, 17.345], [0.299, 6.622, 22.948], [9.052, 7.916, 22.576], [5.325, 9.174, 18.135], [2.05, 1.416, 20.989], [4.231, 7.68, 18.622], [3.799, 0.002, 21.474], [3.797, 5.25, 21.468], [0.685, 1.76, 13.53], [5.552, 6.662, 20.985], [4.339, 0.05, 19.175], [7.295, 1.369, 22.945], [2.762, 8.03, 15.531], [7.415, 5.489, 19.442], [1.728, 2.108, 18.817], [7.3, 6.619, 22.941], [0.298, 5.255, 21.471], [5.629, 6.182, 18.925], [0.295, 3.816, 23.001], [7.139, 2.752, 18.763], [0.262, 0.418, 19.353], [3.604, 2.667, 19.157], [3.798, 3.81, 22.995], [-0.257, 4.493, 17.555], [0.462, 5.671, 19.158], [9.055, 1.418, 20.991], [2.05, 7.914, 22.574], [1.667, 8.357, 18.677], [7.132, 0.204, 19.296], [9.068, 0.884, 17.015], [0.939, 8.609, 15.994], [7.297, 3.811, 22.997], [5.807, 3.909, 15.089], [9.052, 9.388, 21.187], [3.835, 5.339, 19.382], [-0.258, 2.917, 18.878], [5.548, 4.135, 21.182], [2.318, 6.54, 18.731], [2.043, 2.035, 15.062], [3.8, 6.617, 22.941], [2.048, 6.665, 20.987], [9.06, 6.668, 20.988], [3.831, 9.422, 16.582], [7.298, 5.25, 21.47], [2.078, 7.702, 13.675], [2.046, 4.138, 21.186], [7.299, 0.0, 21.474], [3.801, 9.058, 22.999], [7.298, 9.06, 23.0], [0.301, 9.064, 23.004], [3.388, 0.71, 15.648], [1.653, 3.694, 17.423], [9.799, 7.093, 15.395], [3.759, 4.764, 13.766], [2.662, 6.33, 16.635], [6.383, 7.014, 15.843], [1.608, 3.642, 13.245], [9.63, 1.648, 14.73], [8.754, 1.919, 15.924], [9.406, 8.739, 18.032], [6.166, 8.441, 16.28], [2.126, 4.321, 15.461], [7.297, 1.73, 15.44]]}, "run_times": ["melt and quench of 2 cells with the learned potential PET-MAD, 64 runs (156 atoms): 1,892 to 5,159 s each on 4 vCPUs (AMD EPYC, Intel Xeon).", "r²SCAN relaxation in VASP, 128 runs (156 atoms): 728 to 9,802 s each on 16 vCPUs (AMD EPYC, Intel Xeon).", "HSE06 single point in VASP, 4 runs (156 atoms): 1,035 to 1,265 s each on 16 vCPUs (AMD EPYC, Intel Xeon)."]}